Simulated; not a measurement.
{"formula": "KZn4As3", "space_group": "R-3m", "property": "band gap", "method": {"name": "HSE06, without phonons or spin–orbit coupling, but for the values that name the coupling", "program": "dft", "known_error": "In our tests on 27 semiconductors to which it gave under 1 eV, HSE06 missed the measured gap by 0.2 eV on average."}, "notes": ["The change that spin–orbit coupling makes to the gap is from HSE06 made self-consistent with it.", "In our tests on 16 gaps under 4 eV, HSE06 with the coupling was 0.2 eV narrower than measured on average, and it can be 1 eV narrower in an ionic crystal."], "structure": {"cell": {"a": 4.159, "c": 34.926}, "sites": [["K", "3a", 0, 0, 0], ["Zn", "6c", 0, 0, 0.1969], ["Zn", "6c", 0, 0, 0.4147], ["As", "3b", 0, 0, 0.5], ["As", "6c", 0, 0, 0.2666]], "relaxed_in": "r²SCAN", "starting_structure": "a calculated one from the Open Quantum Materials Database"}, "values": {"band_gap_eV": 0.68, "gap_type": "direct", "valence_top_at": "Γ", "conduction_bottom_at": "Γ", "least_direct_gap_eV": 0.68, "band_gap_with_spin_orbit_eV": 0.57, "least_direct_gap_with_spin_orbit_eV": 0.57}, "ground_state": {"method": "r²SCAN", "program": "dft", "energy_above_hull_meV_per_atom": 8, "band_gap_eV": 0.34, "magnetic_order": "none"}, "notes_on_the_results": {"notes": ["The remaining notes are on the crystal's structure and ground state.", "The crystal lies 8 meV per atom above another structure of this formula, one from our own calculations in space group Cmcm."]}, "run_times": {"this_property": ["HSE06 single point with band energies (8 atoms, 100 k-points, bands at 3 k-points): 20 s on 16 vCPUs (AMD EPYC).", "r²SCAN+SOC single point with band energies (8 atoms, 100 k-points, with a search for the band edges over many further k-points): 7 s on 16 vCPUs (AMD EPYC).", "HSE06+SOC single point (8 atoms, 100 k-points): 2.7 min on 16 vCPUs (Intel Xeon).", "HSE06+SOC single point with band energies (8 atoms, 100 k-points, bands at 3 k-points): 7.6 min on 16 vCPUs (Intel Xeon).", "Together these used 2.9 vCPU-hours."]}}